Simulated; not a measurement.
{"formula": "Ag2PtF8", "space_group": "C2/m", "property": "magnetic ground state among collinear orders", "method": {"name": "r²SCAN", "program": "dft", "known_error": "On insulators without a U in our tests, it told rightly whether a magnet has a net moment or is an antiferromagnet in 124 of 135, missed measured ordered moments by 0.4 μB on average, and gave an order to 9 of 22 that really have none. Its competing phases and elements may have used one too. Put on one zero, their energies agreed within 0.13 meV per atom in nine of ten, but about one magnetic run in fifty ended in another state."}, "notes": ["The moments are spins alone, and a site's is that within a sphere whose radius is about 0.4 of its atom's shortest bond.", "A label such as F1 counts that element's sites, in the structure's order.", "The values with spin–orbit coupling rest on a further run, with no atom moved and the spins started along c. All the others leave it out."], "caution": "Some of these results are doubtful; see the notes after them.", "values": {"magnetic_order": "antiferromagnetic", "kind_of_order_is_decided_in_this_method": true, "net_moment_μB_per_formula_unit": 0.0, "site_moments_μB": {"Ag": [0.49, -0.49], "Pt": [0.04, -0.04], "F1": [0.07, -0.07], "F2": [0.11, -0.11]}, "with_spin_orbit": {"sizes_of_spin_moments_μB": {"Ag": 0.49}}, "without_it_on_the_same_k_points": {"sizes_of_spin_moments_μB": {"Ag": 0.49}}, "list_of_orders": [{"order": "the ground state's order (spins opposed in all of the Ag–Ag pairs at 3.32 Å, all at 3.52 Å, half at 4.53 Å and none at 4.68 Å)", "energy_meV_per_magnetic_atom": -20}, {"order": "spins opposed in all of the Ag–Ag pairs at 3.32 Å, all at 3.52 Å, all at 4.53 Å and none at 4.68 Å", "energy_meV_per_magnetic_atom": -17.3}, {"order": "spins opposed in none of the Ag–Ag pairs at 3.32 Å, all at 3.52 Å, none at 4.53 Å and all at 4.68 Å", "energy_meV_per_magnetic_atom": -12.9}, {"order": "spins opposed in none of the Ag–Ag pairs at 3.32 Å, all at 3.52 Å, all at 4.53 Å and all at 4.68 Å", "energy_meV_per_magnetic_atom": -12.2}, {"order": "parallel spins", "energy_meV_per_magnetic_atom": 0}]}, "structure": {"cell": {"a": 9.075, "b": 7.23, "c": 4.634, "beta": 83.16}, "sites": [["Ag", "4i", 0.3592, 0, 0.2701], ["Pt", "2a", 0, 0, 0], ["F", "4i", 0.126, 0, 0.3096], ["F", "4i", 0.415, 0, 0.754], ["F", "8j", 0.132, 0.1856, 0.809]], "relaxed_in": "r²SCAN", "starting_structure": "a calculated one from the Alexandria database"}, "ground_state": {"method": "r²SCAN", "program": "dft", "energy_above_hull_meV_per_atom": 42}, "notes_on_the_results": {"notes": ["By their coarse meshes of k-points, the list's energies can be several meV off.", "Spins are opposed in all of the Ag–Ag pairs at 3.36 Å and in all at 3.52 Å. The spins form (110) layers 1.6 to 4.1 Å apart, two up and two down. The pairs that F bridges at over 140° are Ag–F–Ag at 4.63 Å (155°), all parallel.", "This is the lowest state found from 18 collinear starts. The list's distances and energies, per Ag, are from rougher runs with fewer k-points, on the structure relaxed from parallel spins. With the two compared states relaxed and with the full k-points, this state lies 23 meV per Ag below parallel spins. The list leaves out further states, from −8.9 up. In the list, the state at 0 is a metal.", "Without a U, the gap in r²SCAN of a compound with moments on an open d shell can be several times too narrow."]}}